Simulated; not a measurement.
{"formula": "Y4SiTe3", "space_group": "Cmmm", "property": "Bader charges", "method": {"name": "r²SCAN+rVV10, with Bader's analysis of the density", "program": "our DFT code", "known_error": "In our tests on over 100 crystals, our DFT code's and VASP's mean charges of an element differed by 0.01 e in the median, and by about 0.3 e at most, in perchlorates, where our DFT code's match a calculation with all the electrons."}, "notes": ["Sites are numbered by element in the order of the structure's list, and are given only where an element's atoms differ by 0.05 e or more.", "A Bader charge is not an oxidation state: in a salt it's usually smaller, and in an alloy it also counts how the atoms share the space.", "Our own script averages the atoms' charges, and gives any maximum of the density on a bond between two like atoms of a non-metal or metalloid to those atoms.", "Electrons between the atoms, as in an electride, count as an atom's unless the density has a maximum there.", "The values leave out spin–orbit coupling."], "caution": "The crystal's structure or ground state is in some doubt; see the notes after the results.", "structure": {"cell": {"a": 8.686, "b": 12.165, "c": 4.261}, "sites": [["Y", "4g", 0.2777, 0, 0], ["Y", "4j", 0, 0.2675, 0.5], ["Si", "2c", 0.5, 0, 0.5], ["Te", "2d", 0, 0, 0.5], ["Te", "4e", 0.25, 0.25, 0]], "relaxed_in": "r²SCAN+rVV10", "starting_structure": "a calculated one from the Alexandria database"}, "values": {"mean_charges_e": {"Y": 1.68, "Si": -2.27, "Te": -1.49}, "charges_of_unlike_sites_e": {"Te1": -1.41, "Te2": -1.53}, "mean_basin_volumes_Å3": {"Y": 16.9, "Si": 35.9, "Te": 40.6}}, "ground_state": {"method": "r²SCAN+rVV10", "program": "our DFT code", "energy_above_hull_meV_per_atom": 9, "magnetic_order": "none"}, "notes_on_the_results": {"notes": ["The remaining notes are on the crystal's structure and ground state.", "Another structure of this formula, one built by analogy with a form of Sc₄SiTe₃, in space group P2/c, lies 7 meV per atom below the crystal."]}, "run_times": {"this_property": ["Our DFT code, r²SCAN+rVV10 single point with Bader charges (8 atoms, 384 k-points): 30 s on 4 vCPUs (AMD EPYC)."]}}